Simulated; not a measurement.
{"material": "amorphous Al₇₀Mg₂₄La₆ oxide", "nominal_atomic_percent": {"Al": 29.41, "La": 2.52, "Mg": 10.08, "O": 57.98}, "how_its_cells_were_made": "The learned potential PET-MAD-S 1.6 cooled 6 melts of about 100 atoms (starting temperature 3100 to 3700 K) at 67 to 82 K/ps, with its pressure corrected to DFT's, to 45% of their starting temperature, and then to 300 K in a few ps. VASP, in r²SCAN+rVV10 without spin, then relaxed each glass's atoms and volume at 0 K. Springs kept the hot anions from pairing. So fast a quench leaves more disorder than a real glass has, and the composition may really crystallise or unmix.", "cell": "Number 2 of 6. One cell's values scatter about the glass's.", "atoms_in_the_cell": {"Al": 30, "La": 2, "Mg": 10, "O": 58}, "structure": {"method": "A learned potential's quench, last relaxed in r²SCAN+rVV10 by our DFT code.", "cubic_cell_side_angstrom": 10.369, "positions_angstrom": {"Al": [[10.05, 7.17, 2.64], [3.14, 3.24, 8.18], [9.26, 7.15, 7.83], [6.82, 1.24, 0.58], [0.66, 9.09, 6.92], [8.74, 2.27, 8.49], [8.17, 9.81, 7.55], [3.91, 6.98, 8.99], [0.21, 4.3, 8.72], [1.11, 1.12, 4.42], [7.1, 3.63, 1.94], [5.67, 8.82, 10.15], [3.24, 0.74, 7.41], [10.02, 4.35, 1.61], [4.16, 9.98, 1.84], [1.88, 5.96, 6.93], [2.61, 7.64, 1.39], [8.19, 5.46, 3.98], [0.85, 0.95, 8.94], [8.14, 4.48, 6.76], [6.41, 6.46, 6.02], [1.61, 0.34, 1.61], [2.68, 3.08, 5.08], [3.45, 5.82, 4.14], [7.39, 1.45, 5.44], [9.07, 1.37, 2.59], [5.11, 4.48, 10.24], [5.62, 4.0, 4.77], [5.53, 9.51, 7.47], [3.71, 7.97, 6.22]], "La": [[5.79, 7.65, 2.99], [9.12, 9.02, 0.28]], "Mg": [[2.26, 4.96, 1.16], [7.19, 6.29, 10.04], [4.57, 0.58, 4.75], [1.71, 8.34, 4.31], [9.09, 9.24, 4.57], [0.52, 4.69, 4.45], [0.63, 6.8, 9.76], [3.99, 2.65, 2.38], [4.22, 1.53, 10.0], [6.05, 2.41, 7.77]], "O": [[9.29, 0.49, 8.37], [8.82, 3.05, 1.96], [3.81, 3.85, 0.85], [0.39, 4.83, 0.07], [4.5, 8.63, 8.8], [0.11, 2.53, 8.96], [5.46, 0.12, 0.43], [0.45, 1.06, 2.74], [4.92, 0.79, 8.12], [9.06, 4.63, 5.23], [2.59, 6.72, 10.14], [7.84, 6.31, 7.14], [0.48, 6.82, 4.11], [5.84, 2.16, 5.01], [6.71, 4.66, 0.64], [0.73, 7.46, 1.26], [9.09, 8.62, 2.72], [5.15, 9.87, 3.26], [6.38, 4.52, 6.33], [6.83, 7.93, 0.78], [8.81, 4.12, 8.35], [0.79, 0.12, 0.12], [3.92, 9.82, 6.3], [2.28, 5.05, 5.38], [0.93, 2.73, 5.1], [4.26, 8.4, 1.04], [2.61, 1.72, 8.95], [6.94, 10.36, 6.38], [1.79, 7.83, 6.37], [1.06, 4.22, 2.58], [2.88, 1.42, 4.16], [2.34, 9.25, 2.36], [3.51, 7.62, 4.5], [6.89, 4.33, 3.51], [3.94, 3.83, 3.99], [5.15, 5.82, 4.72], [7.23, 2.02, 9.43], [0.64, 9.89, 5.06], [3.52, 6.52, 7.36], [7.92, 2.45, 6.81], [3.17, 6.26, 2.42], [6.98, 9.2, 8.72], [9.17, 8.69, 6.57], [1.96, 4.45, 8.11], [8.5, 0.91, 4.21], [0.23, 5.93, 7.68], [3.39, 2.45, 6.61], [4.76, 3.39, 8.88], [5.99, 2.31, 1.73], [8.22, 0.56, 1.32], [1.55, 0.13, 7.5], [7.46, 6.93, 4.54], [3.23, 1.07, 1.37], [0.19, 8.37, 8.54], [8.92, 6.89, 9.59], [5.55, 7.95, 6.45], [9.04, 5.68, 2.41], [5.27, 6.07, 9.53]]}}, "density": {"method": "The volume that VASP's r²SCAN+rVV10 gave after the learned potential's quench.", "known_error": "It was 4% from the measured density (root mean square) in 45 oxide glasses and dense films.", "g_per_cm3": 3.36}, "thermal_conductivity": {"method": "Calculated by the harmonic theory of Allen and Feldman, in r²SCAN+rVV10 without spin, by our plane-wave PAW DFT code. That relaxed the cell's atoms again at its volume, to 0.003 eV/Å, and found its force constants by perturbation theory, at 500 eV and Γ. They were interpolated to 4×4×4 wavevectors, with the long-ranged forces of the Born charges. A mode's diffusivity sums its couplings to the others by the heat flux, and we gave that sum's delta function a Gaussian's standard deviation of 1.5 meV, which is four spacings of the lower half of the modes. The modes have Bose–Einstein statistics, and the structure is frozen at every temperature. Anharmonicity, the long free paths of sound waves, any electrons' heat and a film's interfaces are left out.", "known_error": "It usually reads low, and it failed its check on films. For about 55 bulk oxide glasses at room temperature, it gave a median 0.8 of the measured value, and 0.65 to 1.1 for eight in ten. About a quarter of those were measured as diffusivities, which we multiplied by our own heat capacities. For 19 oxide and nitride films the median was 0.8 too, but that range was 0.5 to 1.6, and it predicted the changes between one laboratory's films no better than assuming none. In–Zn and In–Ga–Zn oxides read 0.45 to 0.75, and no oxide of Hf or Zr could be checked. Other temperatures are nearly unchecked, and the cold values can be much lower still, as Si₃N₄'s was at 100 K.", "at_300_k_w_per_m_k": 1.38, "along_x_y_and_z_at_300_k_w_per_m_k": [1.45, 1.41, 1.28], "by_temperature_w_per_m_k": {"100 K": 0.527, "150 K": 0.839, "200 K": 1.08, "250 K": 1.25, "300 K": 1.38, "400 K": 1.54, "500 K": 1.63, "600 K": 1.69}}, "dielectric_response": {"method": "Perturbation theory in r²SCAN+rVV10 by our DFT code, on a shifted 2×2×2 mesh, with the ions' part from the harmonic modes at Γ. One soft mode can dominate that part in a cell.", "known_error": "These weren't themselves checked against measurements. In 356 oxide cells both constants were a median 2% above those of a method in VASP, whose static constant erred by about 25% against measured oxides. That one was 1.6 to 1.8 times too high for five of nine films with much La or Zr, and only 0.4 to 0.6 of the four highest measured constants, those of Nb₂O₅, SrTa₂O₆, LaLuO₃ and a bismuth borate.", "electronic_dielectric_constant": 2.9, "static_dielectric_constant": 9.5, "mean_born_charges_e": {"Al": 2.69, "La": 3.86, "Mg": 2.04, "O": -1.88}}, "run_times": ["r²SCAN+rVV10 relaxation, perturbation theory with a field and Allen–Feldman sums in our DFT code (100 atoms): 391 s on 16 vCPUs (AMD EPYC)."]}